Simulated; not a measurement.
{"formula": "SrSnO3", "space_group": "Cmcm", "property": "point defect", "of": {"defect": "interstitial H"}, "method": {"name": "HSE06 supercell at one k-point, with the atoms held where r²SCAN left them after a search in PBEsol, and corrected for its size", "program": "VASP 6.6.1, with our DFT code for the band gap and the permittivities, and pydefect 0.10.1 for the correction", "known_error": "Hydrogen's levels were 0.09 eV from measured ones on average in eight semiconductors, though in wide gaps it came out deep where a shallow state is also seen."}, "notes": ["Charges from +1 to −1 were calculated, in a supercell of 50 atoms whose images lie 9.5 Å apart. There, at one mean-value k-point, away from Γ, VASP relaxed twelve defect structures with PBEsol, and then, with r²SCAN, the best at each charge that the defect held. A relaxation stops, often at its first step in the second functional, once it is predicted to gain under 4 meV more in the first or 8 meV in the second, and that gain is counted. One that runs out of steps may have up to 50 meV left. The size correction (after Kumagai and Oba) uses a static permittivity of 11.0 to 13.3 by axis.", "Only its likeliest places were calculated, so a lower one may have been missed. Only the nearest neighbours are listed, so longer bonds may be left out.", "The remaining notes are on the crystal's structure and ground state.", "The gap in r²SCAN is typically 20 to 30% too narrow, by our tests."], "caution": "Some of these results are doubtful; see the notes after them.", "values": {"host_band_gap_eV": 4.13, "stable_charges": [1, 0], "transition_levels": [{"charges": "+1/0", "above_valence_band_eV": 4.09, "below_conduction_band_eV": 0.03, "kind": "shallow donor"}]}, "structure": {"cell": {"a": 3.187, "b": 10.78, "c": 7.706}, "sites": [["Sr", "4c", 0, 0.2562, 0.25], ["Sn", "4a", 0, 0, 0], ["O", "4c", 0, 0.9337, 0.25], ["O", "8f", 0, 0.3748, 0.5489]], "relaxed_in": "r²SCAN", "starting_structure": "a calculated one from the Alexandria database"}, "ground_state": {"method": "r²SCAN", "program": "our DFT code", "energy_above_hull_meV_per_atom": 68, "magnetic_order": "none"}, "notes_on_the_results": {"notes": ["VASP then ran HSE06 on two of the defect's structures and on the perfect cell, with the atoms held. Those are the states that were stable in r²SCAN or might become so, and the hybrid hasn't tested any other charge. The valence-band top is the perfect cell's highest level, moved by r²SCAN's step from its k-point to the true top, and the gap of 4.1 eV is HSE06's by our DFT code. These values leave out spin–orbit coupling, which hardly changes the ground state's gap.", "As the Fermi level rises through the gap, the defect's charge goes from +1 to 0. (+1/0) is shallow: no deeper state of its electron was found, and a hydrogen-like model with a calculated band mass of 0.34 free-electron masses binds it by roughly 0.034 eV. No negative state was found to be stable in the gap.", "Counting from the valence-band top, the study from r²SCAN's energies, in the same gap, has (+1/0) shallow, about 0.034 eV from the conduction-band bottom by a hydrogen-like model.", "At a charge of +1, it has 1 O at 1.03 Å.", "In HSE06 some of the charge is in a band at a charge of 0, so that state is left out.", "These further numbers aren't settled. A state at a charge of 0 isn't counted, since some of the charge is in a band. If it is counted, then by HSE06's own states, at +1 and 0, (+1/0) lies 0.52 eV inside the conduction band. The energy of so spread an electron depends on the cell. At its one k-point, the perfect crystal's lowest empty level lies 0.88 eV above the conduction-band bottom, and the electron gains up to 0.20 eV by exchange with itself.", "A shallow level's depth isn't the hybrid's own, since the model takes its mass and permittivity from the study in r²SCAN. HSE06 often makes so wide a gap too narrow, by a few tenths of an eV or, in the widest, by over 2 eV, so levels may lie further from one edge or both than is given, and one just inside the true gap may be missed.", "The remaining notes are on the crystal's structure and ground state.", "The crystal lies 68 meV per atom above another structure of this formula, a measured one (COD 9014162) in space group Pnma."]}, "run_times": {"this_property": ["Our DFT code, r²SCAN single point (10 atoms, 80 k-points): 4 s on 4 vCPUs (AMD EPYC).", "Our DFT code, HSE06 single point with band energies (10 atoms, 48 k-points, bands at 1 k-point): 31 s on 16 vCPUs (Intel Xeon).", "Our DFT code, r²SCAN single point with band energies (10 atoms, 144 k-points, bands at 4 k-points): 9 s on 4 vCPUs (Intel Xeon).", "Our DFT code, r²SCAN DFPT Γ-point phonons, permittivity and Born charges with their ground state (10 atoms, 80 k-points, further k-points of its own for the field's response): 31 s on 16 vCPUs (Intel Xeon).", "pydefect, finite-size charge corrections, 19 runs: 1 to 2 s each on 4 vCPUs (AMD EPYC), summing to 36 s.", "Its runs, timed or not, include those on the perfect crystal, and the semilocal search for the defect's structures."]}}